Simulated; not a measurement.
{"formula": "BaSrMgWO6", "space_group": "F-43m", "property": "electric field gradients and quadrupole couplings", "method": {"name": "r²SCAN", "program": "dft", "known_error": "In our tests on 74 crystals, 83 quadrupole couplings of various elements lay typically 10% from the measured ones, and within 25% four times in five, though small ones can be far off."}, "notes": ["The gradients are for atoms at rest. Vzz is the tensor's principal value of largest size. A coupling is the size of eQVzz/h, for the isotope's tabulated quadrupole moment Q (Stone, IAEA, INDC(NDS)-0833, 2021).", "Spin–orbit coupling is left out, which can move the gradients at and beside W. In our tests it moved some heavy elements' by next to nothing, and Bi's in Bi₂Se₃ by over half.", "The remaining notes are on the crystal's structure and ground state.", "In a wide-gap oxide of Ti, V, Nb, Ta, Mo or W, the gap in r²SCAN is typically 0 to 15% below the measured edge of absorption, by our tests."], "caution": "Some of these results are doubtful; see the notes after them.", "structure": {"cell": {"a": 8.017}, "sites": [["Ba", "4a", 0, 0, 0], ["Sr", "4b", 0.5, 0.5, 0.5], ["Mg", "4c", 0.25, 0.25, 0.25], ["W", "4d", 0.75, 0.75, 0.75], ["O", "24g", 0.5101, 0.25, 0.25]], "relaxed_in": "r²SCAN", "starting_structure": "a calculated one from the Materials Project"}, "values": {"sites": {"Ba": {"Vzz_1e21_V_per_m2": 0.0}, "Sr": {"Vzz_1e21_V_per_m2": 0.0}, "Mg": {"Vzz_1e21_V_per_m2": 0.0}, "W": {"Vzz_1e21_V_per_m2": 0.0}, "O": {"Vzz_1e21_V_per_m2": 0.96, "asymmetry": 0.94, "Vzz_axis": "along ⟨100⟩ (along its bonds to Mg and W)", "isotope": "17O", "quadrupole_coupling_size_MHz": 0.593, "highest_NQR_line_MHz": 0.158}}}, "ground_state": {"method": "r²SCAN", "program": "dft", "energy_above_hull_meV_per_atom": 11, "magnetic_order": "none"}, "notes_on_the_results": {"notes": ["By Löwdin's projections, O's p orbital along the axis of Vzz holds 1.68 electrons, and the two across it 1.68 each on average. These counts move charge from anions to cations, so they compare only between sites with like neighbours, and to about 0.03 electron. In our tests an imbalance of under 0.2 electron followed the gradient poorly.", "Where the asymmetry is near 1, Vzz's sign and axis say little."]}, "run_times": {"this_property": ["r²SCAN single point with electric field gradients (10 atoms, 7×7×7 k-mesh): 7 s on 4 vCPUs (AMD EPYC).", "r²SCAN single point (10 atoms, 7×7×7 k-mesh): 8 s on 4 vCPUs (AMD EPYC).", "Together these used 60 vCPU-seconds."]}}